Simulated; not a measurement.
{"series": "decomposition of an adsorbed fragment, as the site changes (reaction: SiH₂* → SiH* + H*; crystal: Si; face: (001)-2×1; cover of the other sites: none; strain: strained by −1.5% in its plane)", "what_changes": "the site", "about": "These values are gathered from the members' own records, and the series may have further members that aren't given here. A pair of members is compared in the methods that have both. The methods disagree on it if two put it in opposite orders, each by more than any stated margin, and it's otherwise too close to tell if one is within that margin. Signs are counted likewise. A percentage is null where the mean size is within the margin. Agreement between methods doesn't show that they're right.", "quantities": [{"quantity": "the barrier from the lowest earlier minimum on the surface to the saddle, in eV", "methods_and_checks": ["Plane-wave PAW DFT on slabs in the DFT code, with no zero-point terms. A learned potential proposed the structures, r²SCAN+rVV10 converged them, and any other method is a single point on those. This sort of step missed our check against measurements. Against a barrier that we estimated from the measured lifetime of SiH₃ on Si(001) and an assumed prefactor, with zero-point terms added and the lowest of our mechanisms, r²SCAN+rVV10 was 0.34 eV too low (36% of its size). On the same structures the error was 0.34 eV (37%) in HSE06-D3(BJ), 0.53 eV (56%) in rev-vdW-DF2, 0.40 eV (43%) in RPBE. RPBE has no dispersion term, so can put a state that dispersion binds, as it does a large adsorbed molecule, far too high. The methods' agreement is therefore also counted without it."], "members": [{"member": "bridging neighbouring atoms of two dimers in one row (Si and Si)", "note": "Its own record lists a doubt.", "r²SCAN+rVV10": 1.05, "HSE06-D3(BJ)": 1.08, "rev-vdW-DF2": 0.77, "RPBE": 0.81}, {"member": "bridging the two atoms of one dimer (Si and Si)", "note": "Its own record lists a doubt.", "r²SCAN+rVV10": 1.08, "HSE06-D3(BJ)": 1.19, "rev-vdW-DF2": 1.0, "RPBE": 1.04}], "agreement": {"margin": 0.03, "all methods but RPBE": {"on_each_member's_sign": {"agree": 2, "disagree": 0}, "on_each_pair's_order": {"agree": 0, "disagree": 0, "too_close_to_tell": 1}}, "all methods": {"on_each_member's_sign": {"agree": 2, "disagree": 0}, "on_each_pair's_order": {"agree": 0, "disagree": 0, "too_close_to_tell": 1}}, "HSE06-D3(BJ) against r²SCAN+rVV10": {"on_each_member's_sign": {"agree": 2, "disagree": 0}, "on_each_pair's_order": {"agree": 0, "disagree": 0, "too_close_to_tell": 1}, "mean_difference": 0.07, "mean_absolute_difference_as_percent_of_the_mean_size": 6.6, "mean_absolute_difference_in_changes_between_members_as_percent_of_their_mean_size": 266.7}, "rev-vdW-DF2 against r²SCAN+rVV10": {"on_each_member's_sign": {"agree": 2, "disagree": 0}, "on_each_pair's_order": {"agree": 0, "disagree": 0, "too_close_to_tell": 1}, "mean_difference": -0.18, "mean_absolute_difference_as_percent_of_the_mean_size": 16.9, "mean_absolute_difference_in_changes_between_members_as_percent_of_their_mean_size": 666.7}, "RPBE against r²SCAN+rVV10": {"on_each_member's_sign": {"agree": 2, "disagree": 0}, "on_each_pair's_order": {"agree": 0, "disagree": 0, "too_close_to_tell": 1}, "mean_difference": -0.14, "mean_absolute_difference_as_percent_of_the_mean_size": 13.1, "mean_absolute_difference_in_changes_between_members_as_percent_of_their_mean_size": 666.7}}}, {"quantity": "the largest rise on the whole way from the reactants to the products, any desorption included, in eV", "methods_and_checks": ["Plane-wave PAW DFT on slabs in the DFT code, with no zero-point terms. A learned potential proposed the structures, r²SCAN+rVV10 converged them, and any other method is a single point on those. This sort of step missed our check against measurements. Against a barrier that we estimated from the measured lifetime of SiH₃ on Si(001) and an assumed prefactor, with zero-point terms added and the lowest of our mechanisms, r²SCAN+rVV10 was 0.34 eV too low (36% of its size). On the same structures the error was 0.34 eV (37%) in HSE06-D3(BJ), 0.53 eV (56%) in rev-vdW-DF2, 0.40 eV (43%) in RPBE. RPBE has no dispersion term, so can put a state that dispersion binds, as it does a large adsorbed molecule, far too high. The methods' agreement is therefore also counted without it."], "members": [{"member": "bridging neighbouring atoms of two dimers in one row (Si and Si)", "note": "Its own record lists a doubt.", "r²SCAN+rVV10": 1.05, "HSE06-D3(BJ)": 1.08, "rev-vdW-DF2": 0.77, "RPBE": 0.81}, {"member": "bridging the two atoms of one dimer (Si and Si)", "note": "Its own record lists a doubt.", "r²SCAN+rVV10": 1.08, "HSE06-D3(BJ)": 1.19, "rev-vdW-DF2": 1.0, "RPBE": 1.04}], "agreement": {"margin": 0.03, "all methods but RPBE": {"on_each_member's_sign": {"agree": 2, "disagree": 0}, "on_each_pair's_order": {"agree": 0, "disagree": 0, "too_close_to_tell": 1}}, "all methods": {"on_each_member's_sign": {"agree": 2, "disagree": 0}, "on_each_pair's_order": {"agree": 0, "disagree": 0, "too_close_to_tell": 1}}, "HSE06-D3(BJ) against r²SCAN+rVV10": {"on_each_member's_sign": {"agree": 2, "disagree": 0}, "on_each_pair's_order": {"agree": 0, "disagree": 0, "too_close_to_tell": 1}, "mean_difference": 0.07, "mean_absolute_difference_as_percent_of_the_mean_size": 6.6, "mean_absolute_difference_in_changes_between_members_as_percent_of_their_mean_size": 266.7}, "rev-vdW-DF2 against r²SCAN+rVV10": {"on_each_member's_sign": {"agree": 2, "disagree": 0}, "on_each_pair's_order": {"agree": 0, "disagree": 0, "too_close_to_tell": 1}, "mean_difference": -0.18, "mean_absolute_difference_as_percent_of_the_mean_size": 16.9, "mean_absolute_difference_in_changes_between_members_as_percent_of_their_mean_size": 666.7}, "RPBE against r²SCAN+rVV10": {"on_each_member's_sign": {"agree": 2, "disagree": 0}, "on_each_pair's_order": {"agree": 0, "disagree": 0, "too_close_to_tell": 1}, "mean_difference": -0.14, "mean_absolute_difference_as_percent_of_the_mean_size": 13.1, "mean_absolute_difference_in_changes_between_members_as_percent_of_their_mean_size": 666.7}}}, {"quantity": "the reaction energy, in eV", "methods_and_checks": ["Plane-wave PAW DFT on slabs in the DFT code, with no zero-point terms. A learned potential proposed the structures, r²SCAN+rVV10 converged them, and any other method is a single point on those. This sort of step missed our check against measurements. Against a barrier that we estimated from the measured lifetime of SiH₃ on Si(001) and an assumed prefactor, with zero-point terms added and the lowest of our mechanisms, r²SCAN+rVV10 was 0.34 eV too low (36% of its size). On the same structures the error was 0.34 eV (37%) in HSE06-D3(BJ), 0.53 eV (56%) in rev-vdW-DF2, 0.40 eV (43%) in RPBE. RPBE has no dispersion term, so can put a state that dispersion binds, as it does a large adsorbed molecule, far too high. The methods' agreement is therefore also counted without it."], "members": [{"member": "bridging neighbouring atoms of two dimers in one row (Si and Si)", "note": "Its own record lists a doubt.", "r²SCAN+rVV10": -0.39, "HSE06-D3(BJ)": -0.35, "rev-vdW-DF2": -0.55, "RPBE": -0.44}, {"member": "bridging the two atoms of one dimer (Si and Si)", "note": "Its own record lists a doubt.", "r²SCAN+rVV10": 0.09, "HSE06-D3(BJ)": 0.16, "rev-vdW-DF2": 0.19, "RPBE": 0.23}], "agreement": {"margin": 0.03, "all methods but RPBE": {"on_each_member's_sign": {"agree": 2, "disagree": 0}, "on_each_pair's_order": {"agree": 1, "disagree": 0}}, "all methods": {"on_each_member's_sign": {"agree": 2, "disagree": 0}, "on_each_pair's_order": {"agree": 1, "disagree": 0}}, "HSE06-D3(BJ) against r²SCAN+rVV10": {"on_each_member's_sign": {"agree": 2, "disagree": 0}, "on_each_pair's_order": {"agree": 1, "disagree": 0}, "mean_difference": 0.055, "mean_absolute_difference_as_percent_of_the_mean_size": 22.9, "mean_absolute_difference_in_changes_between_members_as_percent_of_their_mean_size": 6.2}, "rev-vdW-DF2 against r²SCAN+rVV10": {"on_each_member's_sign": {"agree": 2, "disagree": 0}, "on_each_pair's_order": {"agree": 1, "disagree": 0}, "mean_difference": -0.03, "mean_absolute_difference_as_percent_of_the_mean_size": 54.2, "mean_absolute_difference_in_changes_between_members_as_percent_of_their_mean_size": 54.2}, "RPBE against r²SCAN+rVV10": {"on_each_member's_sign": {"agree": 2, "disagree": 0}, "on_each_pair's_order": {"agree": 1, "disagree": 0}, "mean_difference": 0.045, "mean_absolute_difference_as_percent_of_the_mean_size": 39.6, "mean_absolute_difference_in_changes_between_members_as_percent_of_their_mean_size": 39.6}}}]}